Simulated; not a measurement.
{"formula": "Ca10Pt7Ge3", "space_group": "P6_3/mcm", "property": "electric field gradients and quadrupole couplings", "method": {"name": "r²SCAN", "program": "dft", "known_error": "These runs use's own PAW data, which differ from the ground state's."}, "notes": ["The gradients are for atoms at rest. Vzz is the tensor's principal value of largest size. A coupling is the size of eQVzz/h, for the isotope's tabulated quadrupole moment Q (Stone, IAEA, INDC(NDS)-0833, 2021). A site's number counts its element's sites in the structure's order.", "Spin–orbit coupling is left out, which can move the gradients at and beside Pt. In our tests it moved some heavy elements' by next to nothing, and Bi's in Bi₂Se₃ by over half."], "caution": "Some of these results are doubtful; see the notes after them.", "structure": {"cell": {"a": 8.792, "c": 13.955}, "sites": [["Ca", "4c", "1/3", "2/3", 0.25], ["Ca", "4d", "1/3", "2/3", 0], ["Ca", "12k", 0.2561, 0, 0.1085], ["Pt", "2a", 0, 0, 0.25], ["Pt", "12k", 0.4151, 0, 0.5906], ["Ge", "6g", 0.7065, 0, 0.25]], "relaxed_in": "r²SCAN", "starting_structure": "a measured one from the Crystallography Open Database"}, "values": {"sites": {"Ca1": {"Vzz_1e21_V_per_m2": 2.24, "asymmetry": 0.0, "isotope": "43Ca", "quadrupole_coupling_size_MHz": 2.21, "highest_NQR_line_MHz": 0.473}, "Ca2": {"Vzz_1e21_V_per_m2": 4.59, "asymmetry": 0.0, "isotope": "43Ca", "quadrupole_coupling_size_MHz": 4.53, "highest_NQR_line_MHz": 0.97}, "Ca3": {"Vzz_1e21_V_per_m2": 3.6, "asymmetry": 0.83, "isotope": "43Ca", "quadrupole_coupling_size_MHz": 3.56, "highest_NQR_line_MHz": 0.705}, "Pt1": {"Vzz_1e21_V_per_m2": 44.5, "asymmetry": 0.0, "Vzz_axis": "along c"}, "Pt2": {"Vzz_1e21_V_per_m2": -38.5, "asymmetry": 0.21, "Vzz_axis": "towards a neighbouring Ge"}, "Ge": {"Vzz_1e21_V_per_m2": -5.1, "asymmetry": 0.19, "isotope": "73Ge", "quadrupole_coupling_size_MHz": 24.1, "highest_NQR_line_MHz": 4.01}}}, "ground_state": {"method": "r²SCAN", "program": "dft", "energy_above_hull_meV_per_atom": 0, "magnetic_order": "none"}, "notes_on_the_results": {"notes": ["By Löwdin's projections in the DFT code, Pt1's d orbitals hold 9.11 electrons, and dxy + dx²−y² − (dxz + dyz)/2 − dz² is −0.09, with z along the axis of Vzz; Pt2's d orbitals hold 9.16 electrons, and dxy + dx²−y² − (dxz + dyz)/2 − dz² is +0.17, with z along the axis of Vzz. These counts move charge from anions to cations, so they compare only between sites with like neighbours, and to about 0.03 electron. A positive imbalance makes Vzz more positive, but uneven p orbitals, which aren't counted, often outweigh it.", "The gradient at Pt1 and Pt2 is what is left of large parts that cancel.", "At Ca1, Ca2, Ca3 and Ge, a coarser mesh of k-points may change the gradient by up to a quarter, or by 0.04 × 10²¹ V/m² where it is small.", "We haven't compared a gradient at Pt1 and Pt2 with measurement, so the known error doesn't cover it.", "Where the asymmetry is near 1, Vzz's sign and axis say little.", "The remaining notes are on the crystal's structure and ground state.", "The ground state's bands, in r²SCAN, touch or overlap only slightly, and that functional can close a real gap.", "Spin–orbit coupling takes the ground state's density of states at the Fermi level from 0.18 to 0.22 per eV per atom."]}, "run_times": {"this_property": ["r²SCAN single point with electric field gradients (40 atoms, 144 k-points): 8.9 min on 4 vCPUs (Intel Xeon).", "r²SCAN single point with electric field gradients on a coarser k-mesh as a check (40 atoms, 75 k-points): 2.8 min on 4 vCPUs (Intel Xeon).", "r²SCAN single point (40 atoms, 144 k-points): 77 s on 16 vCPUs (AMD EPYC).", "Together these used 67 vCPU-minutes."]}}